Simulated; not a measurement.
{"formula": "FeAl", "space_group": "Pm-3m", "property": "the elastic constants, and the bulk, shear and Young's moduli", "method": {"name": "small strains, starting from the crystal as relaxed in optB86b-vdW", "program": "VASP 6.6.1", "run_in": "optB86b-vdW", "as_run": ["VASP strained the relaxed crystal, in optB86b-vdW."], "in_general": "The cell is strained slightly along each independent direction, its atoms are relaxed, and the elastic constants are read from the stresses, in the ground state's own method and magnetic order. The moduli are Hill's means for a dense polycrystal at 0 K. They say how a perfect crystal gives at first, and nothing of when it yields or breaks. Our DFT code, VASP or ABINIT gives the forces and stresses, and our own scripts fit the constants to them. Outside our DFT code they also relax the atoms, and they correct VASP's stress for its cutoff."}, "notes": ["VASP strained the relaxed crystal, in optB86b-vdW."], "values": {"bulk_modulus_in_GPa": 184, "shear_modulus_in_GPa": 103, "Young's_modulus_in_GPa": 261}, "structure": {"cell": {"a": 2.858}, "sites": [["Fe", "1a", 0, 0, 0], ["Al", "1b", 0.5, 0.5, 0.5]], "relaxed_in": "optB86b-vdW", "starting_structure": "a measured one from the Crystallography Open Database"}, "notes_on_the_results": {"notes": ["Elastic constants in GPa (atoms relaxed under strains of about 2%): C₁₁ = 268, C₁₂ = 142, C₄₄ = 144.", "A polycrystal, by Hill's mean: bulk modulus 184 GPa, shear modulus 103 GPa, Young's modulus 261 GPa, Poisson's ratio 0.26."]}, "run_times": {"this_calculation": ["The learned potential PET-OMat, finite-difference Hessian to precondition DFT's relaxation, 3 runs (2 atoms): 1 s each on 4 vCPUs (AMD EPYC), summing to 3 s.", "VASP, optB86b-vdW relaxation in a fixed cell for the elastic constants, 3 runs (2 atoms, 28×28×28 k-mesh, spin-polarised, 1 step): 49 s to 6.1 min each on 16 vCPUs, summing to 12 min.", "Together these used 3.2 vCPU-hours."]}}